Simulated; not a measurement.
{"formula": "LuNpO4", "space_group": "R-3m", "property": "band gap", "method": {"name": "HSE06, without phonons or spin–orbit coupling", "program": "dft", "known_error": "We have no test on such magnets, and in our tests on four magnetic dioxides of actinides HSE06 missed the measured gap by 0.3 eV on average."}, "notes": ["The least direct gap is taken within one spin.", "Spin–orbit coupling, which is left out, splits a partly filled f shell, and may change this gap markedly.", "Coordinates of k are in the reciprocal axes of the conventional cell.", "The remaining notes are on the crystal's structure and ground state.", "A partly filled 5f shell has several states in r²SCAN, and a calculation can end in one that is up to 0.1 eV per atom above the lowest, with another gap and another ranking of the magnetic orders.", "The ground state's moments on neptunium are the spins alone, without the orbital moments that spin–orbit coupling brings. The real moments on neptunium, and their order, may be quite different, or they may vanish.", "r²SCAN puts the filled 5f levels of neptunium too high and the empty ones too low, so the real gap may be much wider than r²SCAN's, as it was by 1.5 to 2 eV in our tests of three dioxides.", "r²SCAN can choose the wrong magnetic order, or give one to a crystal that really has none."], "caution": "The crystal's structure or ground state is in some doubt; see the notes after the results.", "values": {"band_gap_eV": 2.41, "gap_type": "indirect", "valence_top_at": "Γ", "conduction_bottom_at": "zone-boundary point k = (0.5, 0, 0.5)", "least_direct_gap_eV": 2.69, "least_direct_gap_at": "zone-boundary point k = (0, 0, 1.5)", "band_gap_with_spin_orbit_eV": null}, "structure": {"cell": {"a": 3.83, "c": 17.515}, "sites": [["Lu", "3a", 0, 0, 0], ["Np", "3b", 0, 0, 0.5], ["O", "6c", 0, 0, 0.1303], ["O", "6c", 0, 0, 0.3792]], "relaxed_in": "r²SCAN", "starting_structure": "a calculated one from the Alexandria database"}, "ground_state": {"method": "r²SCAN", "program": "dft", "energy_above_hull_meV_per_atom": 33, "band_gap_eV": 0.46, "band_gap_with_spin_orbit_eV": 0.35, "magnetic_order": "ferromagnetic", "kind_of_order_is_decided_in_this_method": false}, "notes_on_the_results": {"notes": ["Both edges belong to the majority spin.", "HSE06 with spin–orbit coupling isn't set up here for magnets. The change that the coupling makes in r²SCAN would leave a gap of 2.30 eV, but what it does to this partly filled shell there needn't hold in HSE06.", "The remaining notes are on the crystal's structure and ground state.", "The crystal lies 33 meV per atom above another structure of this formula, one built by analogy with a form of TlNpO₄, in space group I4/mcm.", "The gap depends on the magnetic order: on the k-points of the final runs in r²SCAN, an order with opposed spins at +3.4 meV per Np has a gap about 0.5 eV wider than the given order's.", "A distortion to a lower symmetry strains the crystal by up to 1.5% and shifts atoms by up to 0.01 Å, which is averaged out in the structure that is given."]}, "run_times": {"this_property": ["HSE06 single point with band energies, 2 runs (6 atoms, 108 k-points, bands at 8 k-points, spin-polarised): 3.3 to 8.7 min each on 16 vCPUs (Intel Xeon).", "PBEsol+U single point, 2 runs (6 atoms, 32 k-points, spin-polarised): 13 to 50 s each on 4 vCPUs (Intel Xeon).", "PBEsol+U search for the lowest filling of the orbitals (6 atoms, 32 k-points, spin-polarised, light settings): 47 s on 4 vCPUs (Intel Xeon).", "Together these used 3.3 vCPU-hours."]}}